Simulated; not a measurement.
{"material": "amorphous Si₅₉Al₃₃Li₈ oxide", "nominal_atomic_percent": {"Al": 12.15, "Li": 2.95, "O": 63.17, "Si": 21.73}, "how_its_cells_were_made": "The learned potential PET-MAD-S 1.6 cooled 6 melts of about 101 atoms (starting temperature 4200 to 4500 K) at 120 K/ps, with its pressure corrected to DFT's, to 45% of their starting temperature, and then to 300 K in a few ps. VASP, in r²SCAN+rVV10 without spin, then relaxed each glass's atoms and volume at 0 K. Springs kept the hot anions from pairing. So fast a quench leaves more disorder than a real glass has, and the composition may really crystallise or unmix.", "cell": "Number 1 of 6. One cell's values scatter about the glass's.", "atoms_in_the_cell": {"Al": 13, "Li": 3, "O": 65, "Si": 22}, "structure": {"method": "A learned potential's quench, last relaxed in r²SCAN+rVV10 by our DFT code.", "cubic_cell_side_angstrom": 10.96, "positions_angstrom": {"Al": [[7.25, 8.24, 9.51], [6.39, 5.35, 3.85], [4.05, 2.08, 0.89], [2.38, 7.81, 6.26], [7.29, 3.17, 8.88], [8.12, 10.87, 8.77], [5.51, 0.32, 3.25], [2.83, 0.86, 3.74], [2.94, 10.56, 7.41], [8.75, 3.78, 4.5], [10.01, 2.95, 1.32], [6.54, 1.3, 0.22], [4.76, 8.66, 5.26]], "Li": [[0.69, 3.05, 3.31], [10.35, 7.34, 9.89], [6.09, 2.3, 5.87]], "O": [[2.8, 1.34, 1.98], [4.26, 0.57, 7.98], [10.52, 6.29, 5.53], [7.99, 0.44, 7.05], [0.27, 1.76, 1.64], [4.42, 1.13, 4.3], [1.22, 8.24, 5.08], [0.75, 8.53, 10.67], [0.09, 10.46, 4.36], [5.9, 5.28, 1.75], [6.6, 4.17, 10.24], [7.94, 0.61, 1.15], [4.89, 1.83, 10.29], [8.4, 6.95, 9.71], [5.83, 2.75, 7.89], [3.54, 9.17, 6.46], [6.35, 7.09, 3.57], [7.47, 9.09, 2.08], [9.56, 6.67, 3.13], [6.19, 8.43, 6.15], [1.99, 5.19, 4.68], [0.66, 2.14, 8.93], [9.15, 2.44, 8.1], [1.49, 4.66, 9.34], [3.33, 8.83, 10.77], [3.97, 3.74, 1.32], [1.72, 0.27, 6.41], [2.24, 2.43, 10.87], [8.35, 5.14, 1.23], [7.01, 3.66, 3.65], [5.29, 0.86, 1.53], [3.68, 7.18, 5.08], [8.09, 5.48, 4.75], [8.11, 2.75, 5.75], [6.93, 2.83, 1.3], [2.57, 10.09, 3.66], [7.29, 1.37, 9.58], [9.77, 0.26, 9.34], [4.83, 4.92, 4.57], [8.07, 6.78, 7.16], [10.41, 6.1, 8.48], [9.05, 2.69, 2.84], [7.83, 9.12, 8.03], [0.78, 4.44, 6.87], [10.32, 1.4, 5.99], [8.67, 8.19, 5.25], [9.63, 2.74, 10.61], [10.53, 3.96, 4.55], [5.61, 7.87, 9.77], [3.44, 5.99, 2.66], [0.78, 8.58, 2.49], [3.99, 6.23, 0.14], [7.04, 1.03, 3.61], [1.63, 10.85, 0.16], [1.45, 1.74, 4.35], [5.18, 8.15, 1.42], [3.25, 2.91, 8.53], [1.87, 6.75, 7.55], [10.29, 6.98, 0.81], [8.15, 4.57, 8.31], [9.78, 9.61, 1.11], [2.04, 9.79, 8.69], [5.4, 9.49, 3.69], [10.72, 4.51, 1.78], [7.68, 9.7, 10.41]], "Si": [[3.49, 5.75, 4.28], [7.69, 8.25, 6.59], [8.89, 1.68, 6.65], [4.53, 7.77, 10.94], [9.19, 6.74, 4.72], [6.14, 8.38, 2.67], [1.89, 3.08, 9.36], [1.57, 1.28, 0.91], [0.64, 0.72, 5.34], [9.75, 5.8, 1.78], [8.24, 10.01, 0.98], [10.91, 8.47, 1.14], [1.98, 9.52, 10.23], [8.73, 6.0, 8.42], [0.51, 4.97, 5.37], [1.17, 9.32, 3.91], [0.94, 5.53, 8.06], [4.23, 5.29, 1.43], [10.07, 1.83, 9.33], [6.96, 4.45, 0.78], [7.47, 2.32, 2.8], [4.6, 1.99, 8.63]]}}, "density": {"method": "The volume that VASP's r²SCAN+rVV10 gave after the learned potential's quench.", "known_error": "It was 4% from the measured density (root mean square) in 45 oxide glasses and dense films.", "g_per_cm3": 2.56}, "thermal_conductivity": {"method": "Calculated by the harmonic theory of Allen and Feldman, in r²SCAN+rVV10 without spin, by our plane-wave PAW DFT code. That relaxed the cell's atoms again at its volume, to 0.003 eV/Å, and found its force constants by perturbation theory, at 500 eV and Γ. They were interpolated to 4×4×4 wavevectors, with the long-ranged forces of the Born charges. A mode's diffusivity sums its couplings to the others by the heat flux, and we gave that sum's delta function a Gaussian's standard deviation of 1.5 meV, which is four spacings of the lower half of the modes. The modes have Bose–Einstein statistics, and the structure is frozen at every temperature. Anharmonicity, the long free paths of sound waves, any electrons' heat and a film's interfaces are left out.", "known_error": "It usually reads low, and it failed its check on films. For about 55 bulk oxide glasses at room temperature, it gave a median 0.8 of the measured value, and 0.65 to 1.1 for eight in ten. About a quarter of those were measured as diffusivities, which we multiplied by our own heat capacities. For 19 oxide and nitride films the median was 0.8 too, but that range was 0.5 to 1.6, and it predicted the changes between one laboratory's films no better than assuming none. In–Zn and In–Ga–Zn oxides read 0.45 to 0.75, and no oxide of Hf or Zr could be checked. Other temperatures are nearly unchecked, and the cold values can be much lower still, as Si₃N₄'s was at 100 K.", "at_300_k_w_per_m_k": 1.1, "along_x_y_and_z_at_300_k_w_per_m_k": [1.2, 1.04, 1.06], "by_temperature_w_per_m_k": {"100 K": 0.517, "150 K": 0.742, "200 K": 0.901, "250 K": 1.02, "300 K": 1.1, "400 K": 1.21, "500 K": 1.28, "600 K": 1.32}}, "dielectric_response": {"method": "Perturbation theory in r²SCAN+rVV10 by our DFT code, on a shifted 2×2×2 mesh, with the ions' part from the harmonic modes at Γ. One soft mode can dominate that part in a cell.", "known_error": "These weren't themselves checked against measurements. In 356 oxide cells both constants were a median 2% above those of a method in VASP, whose static constant erred by about 25% against measured oxides. That one was 1.6 to 1.8 times too high for five of nine films with much La or Zr, and only 0.4 to 0.6 of the four highest measured constants, those of Nb₂O₅, SrTa₂O₆, LaLuO₃ and a bismuth borate.", "electronic_dielectric_constant": 2.4, "static_dielectric_constant": 5.88, "mean_born_charges_e": {"Al": 2.73, "Li": 1.1, "O": -1.68, "Si": 3.2}}, "run_times": ["r²SCAN+rVV10 relaxation, perturbation theory with a field and Allen–Feldman sums in our DFT code (103 atoms): 422 s on 16 vCPUs (AMD EPYC)."]}